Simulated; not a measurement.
{"formula": "Hf3CoRhCuAl3", "space_group": "P-6", "property": "relaxed structure and formation energy", "method": {"name": "r²SCAN", "program": "dft", "known_error": "On magnetic metals in our tests, it missed measured formation enthalpies by 0.08 eV per atom and volumes by 2% on average. Its competing phases and elements may have used any of our builds. Put on one zero, their energies agreed within 0.13 meV per atom in nine of ten, but about one magnetic run in fifty ended in another state."}, "notes": ["A learned potential took the relaxation's first steps, and DFT finished it. No distortion of lower symmetry was looked for, except any that an order of spins or orbitals brings, so the crystal may be unstable against one.", "The values with spin–orbit coupling rest on a further run, with no atom moved and the spins started along c. All the others leave it out.", "The hull is built from a list of measured and predicted phases of these elements, in the same method. Most of those were relaxed by a learned potential and then loosely by DFT, which in a few left the potential's cell as it was.", "In our tests the cohesive energies of 22 transition metals missed by 0.4 eV per atom on average, and a compound carries its elements' errors in proportion.", "The states at the Fermi level are averaged over about 0.1 eV.", "Our list of phases has no other structure of this formula, so none was compared.", "r²SCAN puts the magnetic metals Cr, Fe and Co too low in energy beside many of their compounds, so one that has been made can seem unstable, most of all where that element is among its competing phases. In our tests, the formation energies of CoSb, Co₂P, Zr₂Co, HfCo₂, FeGe, FeSi and Cr₃Si lay about 0.1 to 0.2 eV per atom above measured ones, but those of Pt's alloys with Cr or Fe (CrPt₃, FePt, FePt₃ and Fe₃Pt) lay about as far below.", "r²SCAN can give a metal moments that are too large, or that the real one lacks, and can choose the wrong order."], "caution": "Some of these results are doubtful; see the notes after them.", "values": {"formation_energy_eV_per_atom": -0.636, "energy_above_hull_meV_per_atom": 2, "cohesive_energy_eV_per_atom": 5.52, "band_gap_eV": 0.0, "states_at_fermi_level_per_eV_per_atom": 0.22, "unenhanced_sommerfeld_coefficient_mJ_per_K2_per_mol_of_atoms": 0.52, "density_g_per_cm3": 9.67, "volume_Å3_per_atom": 16.06, "magnetic_order": "ferromagnetic", "kind_of_order_is_decided_in_this_method": false, "net_moment_μB_per_formula_unit": 0.44, "formation_energy_with_spin_orbit_eV_per_atom": -0.638, "band_gap_with_spin_orbit_eV": 0.0, "states_at_fermi_level_with_spin_orbit_per_eV_per_atom": 0.23, "dimensions_of_bonding": 3, "is_polar": false, "nearest_neighbours_Å": {"Cu–Al": 2.47, "Hf–Co": 2.67, "Rh–Al": 2.67}, "neighbours": {"Hf": "2 Co at 2.67 Å, 2 Rh at 2.77 Å, 1 Cu at 2.87 Å, 6 Al (2 at 2.92, 2 at 2.98 and 2 at 3.04 Å) and 2 Hf at 3.30 Å", "Co": "6 Hf at 2.67 Å and 3 Al at 2.68 Å", "Rh": "3 Al at 2.67 Å, 6 Hf at 2.77 Å and 2 Rh at 3.30 Å", "Cu": "6 Al at 2.47 Å and 3 Hf at 2.87 Å", "Al": "2 Cu at 2.47 Å, 1 Rh at 2.67 Å, 1 Co at 2.68 Å and 6 Hf (2 at 2.92, 2 at 2.98 and 2 at 3.04 Å)"}, "shortest_distances_of_other_pairs_Å": {"Al–Al": 3.18, "Co–Co": 3.3, "Cu–Cu": 3.3}, "lowest_mixture_of_other_formulas": [{"formula": "Hf3RhCu2Al3", "space_group": "P-62m", "share_of_atoms": 0.5, "formation_energy_eV_per_atom": -0.618, "structure_is_from": "OQMD"}, {"formula": "Co2HfAl", "space_group": "Fm-3m", "share_of_atoms": 0.222, "formation_energy_eV_per_atom": -0.554, "structure_is_from": "the Materials Project"}, {"formula": "HfRhAl", "space_group": "Pnma", "share_of_atoms": 0.133, "formation_energy_eV_per_atom": -0.913, "structure_is_from": "our own calculations"}, {"formula": "Hf4Al3", "space_group": "P6/mmm", "share_of_atoms": 0.078, "formation_energy_eV_per_atom": -0.446, "structure_is_from": "the Materials Project"}, {"formula": "Hf2RhAl3", "space_group": "P6_3/mmc", "share_of_atoms": 0.067, "formation_energy_eV_per_atom": -0.742, "structure_is_from": "Alexandria"}], "energy_above_that_mixture_meV_per_atom": 2}, "structure": {"cell": {"a": 7.109, "c": 3.302}, "sites": [["Hf", "3j", 0.0646, 0.3227, 0], ["Co", "1b", 0, 0, 0.5], ["Rh", "1d", "1/3", "2/3", 0.5], ["Cu", "1e", "2/3", "1/3", 0], ["Al", "3k", 0.4086, 0.3339, 0.5]], "relaxed_in": "r²SCAN", "before_relaxation": {"source": "a calculated one from the Open Quantum Materials Database", "space_group": "P-6", "cell": {"a": 7.073, "c": 3.364}, "sites": [["Hf", "3j", 0.0673, 0.3205, 0], ["Co", "1b", 0, 0, 0.5], ["Rh", "1d", "1/3", "2/3", 0.5], ["Cu", "1e", "2/3", "1/3", 0], ["Al", "3k", 0.4094, 0.3333, 0.5]]}}, "notes_on_the_results": {"notes": ["The formation energy is relative to hcp Hf, ferromagnetic fcc Co (lower in r²SCAN than its usual form), fcc Rh, fcc Cu and fcc Al.", "The magnetic order is undecided, since the lowest states are too close to rank with confidence.", "Its electrons could fill whole bands, but these overlap the next by at least 1.43 eV."]}, "run_times": {"relaxation_and_ground_state": ["The learned potential PET-OMat, first guess at the structure, which DFT may not use (9 atoms): 8 s on 4 vCPUs (AMD EPYC).", "r²SCAN single point, 6 runs (9 atoms): from 13 s (275 k-points, light settings) to 31 s (432 k-points, spin-polarised, light settings) on 4 vCPUs (AMD EPYC), summing to 2.3 min.", "r²SCAN single point, 8 runs (spin-polarised): from 14 s (9 atoms, 576 k-points, light settings) to 4.2 min (36 atoms, 144 k-points, light settings) on 16 vCPUs (AMD EPYC), summing to 9.5 min.", "r²SCAN relaxation, 5 runs (spin-polarised): from 20 s (9 atoms, 297 k-points, 5 steps) to 4.0 min (36 atoms, 192 k-points, 7 steps) on 16 vCPUs (AMD EPYC), summing to 10 min.", "r²SCAN single point, 2 runs (18 atoms, spin-polarised, light settings): 2.0 min (150 k-points) and 11 min (216 k-points) on 16 vCPUs (AMD EPYC).", "r²SCAN single point with band energies (9 atoms, 768 k-points, bands at 210 k-points, spin-polarised): 38 s on 16 vCPUs (AMD EPYC).", "r²SCAN single point with density of states (9 atoms, 144 k-points, 1,152-point k-mesh for the density of states, spin-polarised): 17 s on 16 vCPUs (AMD EPYC).", "r²SCAN+SOC single point with density of states (9 atoms, 144 k-points, 1,152-point k-mesh for the density of states): 48 s on 16 vCPUs (AMD EPYC).", "Together these used 9.2 vCPU-hours."]}}